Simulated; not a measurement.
{"material": "amorphous SiO₂/largely crystalline HfO₂ with an oxide layer of Dy, at 10.9×10¹⁴ cations/cm²", "family": "thinner and thicker dipole layers between amorphous silica and largely crystalline hafnia", "design": {"dopant": "Dy", "codopant": null, "share": 50, "cations": 12}, "added_cations_1e14_per_cm2": {"Dy": 10.88}, "method": "Learned potentials made this structure. NEP89 quenched the two films, and PET-MAD relaxed them, and then, with every mass set to 25 u, melted the middle of the stack at 5000 K, held it at 3200 K for 4.5 ps, cooled it to 1400 K in 9 ps and then to 100 K, and relaxed it. r²SCAN in our DFT code at 500 eV (PAW, Γ point, dipole correction) then relaxed it for up to 12 steps, towards 0.12 eV/Å. Atoms tagged 0 stayed where the potentials put them, and those tagged 2 moved as one body. The undoped stacks' and crystalline oxides' values were calculated beforehand in our DFT code, with the same PAW files. A threshold shift is the vacuum step of a blank, which is the same stack with a layer of HfO₂, less this stack's. The learned potential is poor for open 4f shells, so it melted Y in place of Dy, and only the DFT relaxation tells the two apart. There Dy is trivalent, with its 4f electrons held in the core, so their levels are left out of the gap. The blank's layer has as many cations as this one. What HSE06 adds to the blank is taken from a blank with eight. No cell was tested for whether bonds still join the silica to the hafnia.", "check_against_measurements": "At this dose the method failed its check. With La, Al and Y, mean shifts from the blank were 0.37 V off, where predicting no shift gives 0.29, though the three came out in the measured order. From the stack with no layer, which wasn't the check's zero, they were 0.20 V off. The measured values were interpolated or scaled from other doses, and the other elements and quantities are unchecked at this one. Measured with Dy alone, in other stacks: about −0.25 V from a 1 nm cap, of which an unknown share reached the interface (Van Elshocht et al., Journal of Vacuum Science and Technology B 27, 209, 2009).", "limits": "There is no silicon channel, gate metal or fixed charge, and the layer was put at the interface by hand. The potentials have no explicit long-range electrostatics. PET-MAD's energies favour large dipoles more than r²SCAN's do, so it probably exaggerates differences between layers. The slab's free faces can set its gap. The melt's height is fixed by an assumed volume for each oxide, which the added thickness mostly repeats.", "note": "This is one small glass. Its step scatters from glass to glass by 0.6 to 1.2 V, depending on the layer, so only the mean of many is a prediction. A state's shares are as our DFT code divides it among the atoms, and another division would give other shares.", "caution": "Some of these results are doubtful; see the notes after them.", "zero_of_the_shifts": "The blank only adds HfO₂ to HfO₂, which should shift nothing, yet its vacuum step lies 0.41 ± 0.05 V from that of the stack with no layer, for an unknown cause. So the zero of these shifts is unsure by about that much, and those from the blank were mostly more negative than the measured ones.", "threshold_shift_of_all_cells_V": {"mean": -0.648, "standard_error": 0.07, "cells": 127, "mean_from_the_stack_with_no_layer": -0.243}, "r2SCAN": {"vacuum_step_hafnia_less_silica_eV": -1.252, "slab_gap_eV": 4.298, "highest_filled_state_shares": {"Si": 0.0, "O": 0.95, "Hf": 0.05, "Dy": 0.0}, "lowest_empty_state_shares": {"Si": 0.02, "O": 0.56, "Hf": 0.26, "Dy": 0.15}, "threshold_shift_V": -0.893, "largest_force_left_eV_per_angstrom": 0.117, "dopants": {"Dy": {"effective_coordination_number": 5.32, "oxygen_bond_angstrom": 2.257, "share_of_its_oxygens_on_Si": 0.47, "share_of_its_oxygens_on_Hf": 0.51}}, "Si_O_Si_bridges": 39, "oxygens_on_one_Si": 18, "O_O_bonds": 0}, "structure_from_the_learned_potentials": {"cell_angstrom": [10.5, 10.5, 30.0], "elements": "Si O O Si O O Si O O O O O O O O O O O Si Si O Si O O O O Si Si O O Si O O Si Si O Si O Si Si O O O O Si Si O O O O O O O Si Si O O O Si Si Si O O Si O O O Si O O O Si O Hf Hf O Hf O O O Hf O O Hf O O O O O O Hf Hf Hf O O O O Hf O Hf Hf O O Hf Hf O O Hf O Hf Hf O Hf O Hf O Hf O O O O O Hf O O Hf O O O Hf O O O O O O O O O O O Hf O Hf O O O Dy Dy Dy Dy O O O O Dy O O O Dy O O Dy O O Dy O Dy Dy O O Dy Dy O", "tags": "110110010111001001101111011001000100010100000111100100100011011010001010111222122112212221121211222211121221122221121111221122121121211221221112111111111111111111111111111111", "positions_angstrom": [[4.444, 0.864, 13.067], [3.492, 6.577, 9.679], [6.627, 9.704, 5.224], [6.891, 0.432, 11.19], [8.707, 4.056, 12.431], [6.718, 4.893, 7.418], [4.509, 2.993, 8.131], [5.874, 2.957, 8.996], [7.6, 8.615, 7.515], [0.232, 0.825, 12.29], [3.668, 4.907, 11.931], [6.773, 10.159, 9.736], [5.556, 5.339, 5.08], [1.045, 4.351, 5.741], [3.986, 9.782, 9.67], [8.348, 3.036, 8.081], [1.243, 9.675, 5.354], [7.674, 4.392, 10.132], [0.766, 6.839, 12.697], [0.204, 8.68, 6.131], [4.669, 2.113, 14.084], [9.481, 0.701, 15.625], [2.902, 0.891, 12.419], [9.859, 7.105, 11.947], [4.457, 6.346, 7.2], [7.634, 9.94, 12.218], [3.52, 6.34, 11.292], [7.862, 9.688, 6.3], [9.864, 2.401, 6.044], [1.4, 2.948, 13.229], [4.021, 10.445, 8.24], [7.293, 3.114, 5.632], [2.915, 6.08, 5.107], [0.578, 2.299, 9.442], [3.371, 5.82, 8.263], [4.822, 3.277, 6.551], [7.117, 3.914, 8.661], [9.157, 9.331, 9.698], [1.555, 5.878, 5.997], [8.557, 3.221, 11.076], [3.652, 4.265, 8.68], [3.831, 10.454, 5.12], [1.917, 5.953, 7.578], [3.85, 1.557, 8.33], [6.113, 4.17, 6.079], [1.503, 1.772, 12.136], [7.368, 7.495, 10.021], [1.573, 4.405, 15.905], [8.411, 1.748, 15.031], [1.891, 1.73, 5.973], [5.171, 9.845, 7.258], [1.753, 2.193, 10.562], [8.015, 0.734, 6.789], [0.844, 2.901, 6.477], [0.137, 8.607, 15.041], [9.223, 9.119, 5.622], [2.683, 10.059, 7.405], [0.941, 3.118, 8.091], [0.155, 9.728, 9.126], [7.622, 8.836, 9.189], [2.395, 0.167, 5.918], [2.044, 7.045, 11.698], [9.84, 7.276, 15.487], [8.362, 2.306, 6.61], [1.047, 9.354, 10.416], [4.749, 7.971, 5.201], [0.517, 7.113, 5.739], [4.431, 6.442, 5.586], [3.874, 6.315, 14.579], [0.293, 8.938, 7.738], [0.147, 0.832, 8.896], [5.069, 9.499, 5.659], [10.107, 7.233, 21.168], [6.699, 2.35, 20.662], [6.028, 9.105, 17.316], [3.656, 9.136, 23.1], [4.774, 7.388, 23.389], [6.139, 0.385, 24.862], [4.272, 8.095, 17.022], [3.655, 5.641, 23.101], [4.771, 0.387, 23.386], [2.202, 7.123, 20.657], [8.06, 6.232, 17.757], [7.437, 9.13, 24.49], [3.656, 2.139, 23.099], [6.054, 3.594, 17.226], [8.907, 5.634, 23.101], [6.183, 2.131, 22.903], [8.581, 0.381, 24.912], [9.795, 3.689, 17.314], [1.026, 4.493, 17.86], [2.188, 9.135, 24.494], [0.877, 5.668, 20.802], [3.332, 3.888, 24.913], [5.265, 1.997, 19.417], [5.191, 3.885, 21.238], [8.581, 3.879, 24.911], [4.771, 3.889, 23.387], [8.586, 7.382, 24.918], [7.434, 2.13, 24.488], [3.834, 0.498, 19.591], [10.484, 5.898, 18.942], [5.443, 0.923, 11.772], [2.186, 2.137, 24.489], [7.916, 4.089, 17.934], [0.89, 3.887, 24.863], [8.908, 9.13, 23.1], [8.97, 7.41, 19.276], [1.867, 3.869, 19.648], [10.025, 7.382, 23.392], [10.021, 3.882, 23.388], [0.937, 9.126, 22.91], [7.436, 5.631, 24.49], [10.148, 0.491, 21.189], [6.382, 9.18, 20.788], [3.338, 7.389, 24.92], [0.865, 2.143, 20.732], [7.507, 7.31, 20.639], [7.598, 9.082, 18.766], [7.524, 0.395, 20.739], [6.184, 9.128, 22.906], [6.144, 7.382, 24.863], [8.019, 6.486, 15.57], [0.255, 1.438, 18.941], [6.14, 3.885, 24.861], [2.186, 5.637, 24.493], [2.363, 0.834, 20.88], [0.933, 2.131, 22.905], [10.346, 3.872, 21.301], [8.97, 0.361, 19.197], [6.184, 5.632, 22.905], [7.234, 6.63, 13.649], [0.934, 5.631, 22.907], [5.103, 9.329, 19.2], [3.039, 1.71, 18.09], [3.332, 0.388, 24.912], [8.906, 2.13, 23.097], [6.702, 7.986, 15.809], [0.894, 7.382, 24.868], [0.89, 0.387, 24.862], [4.981, 0.196, 21.314], [6.169, 5.698, 20.806], [5.02, 7.473, 21.231], [10.022, 0.381, 23.388], [5.089, 5.712, 19.158], [10.129, 9.045, 19.142], [2.642, 5.825, 17.916], [9.717, 9.511, 12.038], [1.406, 0.376, 17.414], [2.921, 4.378, 13.879], [7.926, 6.157, 11.643], [7.769, 1.819, 11.05], [9.258, 0.14, 17.113], [7.988, 2.156, 18.935], [9.931, 3.08, 10.264], [6.316, 2.141, 15.615], [0.862, 8.293, 13.571], [0.944, 5.57, 13.629], [9.63, 9.835, 14.65], [2.641, 7.021, 16.132], [0.412, 1.488, 15.628], [8.108, 4.522, 15.606], [3.751, 7.451, 19.21], [7.457, 4.323, 19.987], [4.517, 7.496, 11.864], [5.353, 7.804, 13.917], [4.471, 9.814, 13.564], [1.154, 9.18, 20.707], [10.149, 3.533, 14.798], [2.501, 9.522, 18.937], [5.861, 0.342, 16.578], [4.236, 3.755, 18.682], [3.05, 9.261, 11.384], [1.308, 8.928, 16.087]]}, "structure_after_r2SCAN": {"cell_angstrom": [10.5, 10.5, 30.0], "elements": "Si O O Si O O Si O O O O O O O O O O O Si Si O Si O O O O Si Si O O Si O O Si Si O Si O Si Si O O O O Si Si O O O O O O O Si Si O O O Si Si Si O O Si O O O Si O O O Si O Hf Hf O Hf O O O Hf O O Hf O O O O O O Hf Hf Hf O O O O Hf O Hf Hf O O Hf Hf O O Hf O Hf Hf O Hf O Hf O Hf O O O O O Hf O O Hf O O O Hf O O O O O O O O O O O Hf O Hf O O O Dy Dy Dy Dy O O O O Dy O O O Dy O O Dy O O Dy O Dy Dy O O Dy Dy O", "tags": "110110010111001001101111011001000100010100000111100100100011011010001010111222122112212221121211222211121221122221121111221122121121211221221112111111111111111111111111111111", "positions_angstrom": [[4.418, 0.986, 12.968], [3.494, 6.634, 9.634], [6.627, 9.704, 5.224], [6.862, 0.489, 11.125], [8.776, 4.102, 12.396], [6.718, 4.893, 7.418], [4.509, 2.993, 8.131], [5.875, 2.963, 8.999], [7.6, 8.615, 7.515], [0.212, 0.924, 12.197], [3.772, 4.956, 11.814], [6.753, 10.235, 9.663], [5.556, 5.339, 5.08], [1.045, 4.351, 5.741], [3.982, 9.8, 9.677], [8.348, 3.036, 8.081], [1.243, 9.675, 5.354], [7.689, 4.404, 10.119], [0.771, 6.883, 12.659], [0.204, 8.68, 6.131], [4.605, 2.33, 13.888], [9.472, 0.879, 15.253], [2.873, 0.946, 12.353], [9.85, 7.186, 11.945], [4.457, 6.346, 7.2], [7.572, 9.966, 12.141], [3.536, 6.399, 11.243], [7.862, 9.688, 6.3], [9.864, 2.401, 6.044], [1.457, 3.114, 12.988], [4.021, 10.445, 8.24], [7.293, 3.114, 5.632], [2.915, 6.08, 5.107], [0.561, 2.284, 9.404], [3.371, 5.82, 8.263], [4.822, 3.277, 6.551], [7.117, 3.914, 8.661], [9.115, 9.353, 9.671], [1.555, 5.878, 5.997], [8.587, 3.247, 11.055], [3.652, 4.265, 8.68], [3.831, 10.454, 5.12], [1.917, 5.953, 7.578], [3.85, 1.557, 8.33], [6.113, 4.17, 6.079], [1.506, 1.839, 12.023], [7.3, 7.545, 9.99], [1.872, 4.179, 15.686], [8.496, 1.964, 14.586], [1.891, 1.73, 5.973], [5.171, 9.845, 7.258], [1.788, 2.161, 10.443], [8.015, 0.734, 6.789], [0.844, 2.901, 6.477], [0.11, 8.784, 14.873], [9.223, 9.119, 5.622], [2.683, 10.059, 7.405], [0.941, 3.118, 8.091], [0.112, 9.742, 9.103], [7.578, 8.881, 9.167], [2.395, 0.167, 5.918], [2.02, 7.022, 11.632], [9.875, 7.431, 15.337], [8.362, 2.306, 6.61], [0.998, 9.385, 10.395], [4.749, 7.971, 5.201], [0.517, 7.113, 5.739], [4.431, 6.442, 5.586], [3.976, 6.365, 14.349], [0.293, 8.938, 7.738], [0.078, 0.841, 8.85], [5.069, 9.499, 5.659], [10.159, 7.502, 20.762], [6.814, 2.605, 20.295], [6.166, 9.493, 16.883], [3.692, 9.377, 22.656], [4.81, 7.629, 22.945], [6.175, 0.626, 24.417], [4.411, 8.489, 16.387], [3.691, 5.882, 22.657], [4.808, 0.628, 22.942], [2.248, 7.37, 20.19], [8.037, 6.421, 17.444], [7.473, 9.371, 24.046], [3.692, 2.38, 22.655], [6.12, 3.772, 16.986], [8.943, 5.875, 22.657], [6.219, 2.372, 22.459], [8.617, 0.622, 24.468], [9.892, 4.059, 16.818], [1.15, 4.787, 17.424], [2.225, 9.376, 24.05], [0.922, 5.92, 20.37], [3.368, 4.129, 24.469], [5.406, 2.143, 19.075], [5.177, 4.124, 20.772], [8.617, 4.12, 24.466], [4.807, 4.13, 22.943], [8.622, 7.623, 24.474], [7.47, 2.371, 24.043], [3.9, 0.694, 19.197], [10.433, 6.105, 18.596], [5.434, 1.038, 11.692], [2.222, 2.378, 24.045], [8.007, 4.294, 17.595], [0.926, 4.128, 24.419], [8.944, 9.371, 22.656], [9.029, 7.637, 18.916], [1.964, 4.17, 19.194], [10.061, 7.623, 22.948], [10.057, 4.123, 22.943], [0.973, 9.366, 22.466], [7.472, 5.872, 24.046], [10.204, 0.75, 20.742], [6.426, 9.404, 20.347], [3.374, 7.63, 24.476], [0.925, 2.386, 20.289], [7.522, 7.527, 20.23], [7.652, 9.344, 18.41], [7.566, 0.635, 20.348], [6.221, 9.369, 22.462], [6.18, 7.623, 24.419], [8.049, 6.622, 15.355], [0.319, 1.703, 18.494], [6.176, 4.126, 24.417], [2.222, 5.878, 24.049], [2.409, 1.072, 20.459], [0.969, 2.372, 22.461], [10.414, 4.105, 20.857], [9.028, 0.585, 18.817], [6.22, 5.873, 22.461], [7.197, 6.69, 13.474], [0.97, 5.872, 22.463], [5.165, 9.562, 18.72], [3.186, 1.944, 17.732], [3.368, 0.629, 24.467], [8.942, 2.37, 22.653], [6.93, 8.262, 15.519], [0.931, 7.622, 24.424], [0.926, 0.628, 24.418], [5.0, 0.356, 20.894], [6.134, 5.954, 20.348], [5.032, 7.732, 20.768], [10.058, 0.622, 22.944], [5.03, 5.944, 18.704], [10.174, 9.28, 18.745], [2.426, 6.39, 17.385], [9.68, 9.592, 11.968], [1.519, 0.726, 16.997], [3.115, 4.346, 13.792], [7.95, 6.211, 11.545], [7.79, 1.853, 11.03], [9.171, 0.396, 16.745], [8.148, 2.446, 18.619], [9.957, 3.098, 10.248], [6.48, 2.597, 15.184], [0.96, 8.367, 13.482], [0.921, 5.658, 13.658], [9.573, 9.936, 14.365], [2.709, 7.489, 15.629], [0.429, 1.602, 15.234], [7.942, 4.621, 15.349], [3.767, 7.725, 18.717], [7.477, 4.58, 19.634], [4.457, 7.623, 11.804], [5.408, 7.952, 13.806], [4.457, 9.956, 13.505], [1.213, 9.415, 20.27], [10.249, 3.672, 14.472], [2.563, 9.764, 18.51], [6.133, 0.725, 16.131], [4.355, 3.859, 18.363], [2.99, 9.305, 11.374], [1.258, 9.26, 15.864]]}, "notes_on_the_results": {"known_limit": "Where our DFT code holds a lanthanide's 4f shell in the core, it uses pslibrary's PAW files with an added f projector. That projector was set by agreement with VASP, so a repeat in VASP isn't wholly independent. "}, "run_times": ["melt and quench of 2 cells with the learned potential PET-MAD, 64 runs (174 atoms): 2,479 to 5,408 s each on 4 vCPUs (AMD EPYC, Intel Xeon).", "r²SCAN relaxation in our DFT code, 127 runs (174 atoms): 151 to 1,354 s each on 16 vCPUs (AMD EPYC, Intel Xeon).", "HSE06 single point in our DFT code, 4 runs (174 atoms): 646 to 1,273 s each on 16 vCPUs (AMD EPYC, Intel Xeon)."]}